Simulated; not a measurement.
{"formula": "Sr2AlUS6", "space_group": "P2_1/c", "property": "magnetic ordering temperature, exchange couplings and magnons", "method": {"name": "r²SCAN fit to collinear orders' energies, with a classical Monte Carlo", "program": "The DFT code and UppASD 6.0.2", "known_error": "Our tests had too few crystals with such spins to give its error."}, "notes": ["These values belong to the calculated collinear order, which may well not be the real one, and another order would have others.", "The couplings are from the energies of collinear orders, with the relaxed crystal held. 13 runs were made, in cells of up to 40 atoms. The k-meshes have 12 to 24 points.", "The Curie–Weiss temperature is much rougher than an ordering temperature, and can have the wrong sign where couplings compete.", "With the same couplings, quantum spins S would have mean-field and Curie–Weiss temperatures (S + 1)/S times as large as these classical ones.", "The remaining notes are on the crystal's structure and ground state.", "A partly filled 5f shell has several states in r²SCAN, and a calculation can end in one that is up to 0.1 eV per atom above the lowest, with another gap and another ranking of the magnetic orders.", "The ground state's moments on uranium are the spins alone, without the orbital moments that spin–orbit coupling brings. The real moments on uranium, and their order, may be quite different, or they may vanish.", "r²SCAN puts the filled 5f levels of uranium too high and the empty ones too low, so the real gap may be much wider than r²SCAN's.", "With spin–orbit coupling a gap in r²SCAN is usually too narrow, so it needn't be nearer the real one than the gap without.", "r²SCAN can choose the wrong magnetic order, or give one to a crystal that really has none."], "caution": "Some of these results are doubtful; see the notes after them.", "values": {"neel_temperature_K": null}, "structure": {"cell": {"a": 6.769, "b": 7.055, "c": 11.795, "beta": 124.49}, "sites": [["Sr", "4e", 0.2263, 0.0699, 0.7469], ["Al", "2a", 0, 0, 0], ["U", "2d", 0.5, 0, 0.5], ["S", "4e", 0.1463, 0.21, 0.4555], ["S", "4e", 0.2483, 0.6928, 0.4562], ["S", "4e", 0.3267, 0.0154, 0.2399]], "relaxed_in": "r²SCAN", "starting_structure": "a calculated one from the Alexandria database"}, "ground_state": {"method": "r²SCAN", "program": "dft", "energy_above_hull_meV_per_atom": 46, "magnetic_order": "antiferromagnetic"}, "notes_on_the_results": {"notes": ["Because of the f moments of U, none of the figures below is given as a value.", "They are fitted to E = −Σ J e·e over pairs of unit vectors, so a positive J favours parallel spins. There are 4 couplings, out to 7.1 Å, which take in those of longer bonds. The fit misses the energies by 0.02 meV per spin, where those energies span 3.4 meV per spin. The spins are U 1.0 μB, by the orders' net moments. Spin–orbit coupling is left out, and the functional describes the f moments of U badly, so what follows may be far from the truth.", "The chief couplings in meV, each with the first atom's number of such neighbours and how their spins lie: U–U −0.27 (2 at 6.77 Å, parallel), −0.44 (4 at 6.87 Å, opposed), −0.41 (4 at 6.92 Å, opposed), −0.51 (2 at 7.05 Å, parallel).", "All of one atom's couplings add up to: U +1.85 meV. In such a sum each counts as positive where it favours this order. In the model, parallel spins lie 3.4 meV per spin above this order, with the structure held.", "Cooled in UppASD, the model ends in a spiral or canted state, 0.03 meV per spin below this order. That gain is 2.8% of the cooled state's energy. In that state the U–U pairs at 6.87 Å that are opposed in this order have a mean cosine of −0.84, and the U–U pairs at 7.05 Å that are parallel in this order have a mean cosine of +0.42. The gain is under twice what the fit misses its own energies by, so it doesn't show which state is really lower.", "In a classical Monte Carlo (UppASD) the cooled state orders at 3.5 K, against 7.4 K in mean field. That state isn't the collinear order that was calculated. The Curie–Weiss temperature is −19 K for these classical spins."]}, "run_times": {"this_property": ["r²SCAN single point, 12 runs (spin-polarised): from 10 s to 63 s (both of those: 40 atoms, 12 k-points) on 16 vCPUs, summing to 5.3 min.", "r²SCAN single point (20 atoms, 24 k-points, spin-polarised): 36 s on 4 vCPUs (Intel Xeon).", "UppASD, classical Heisenberg Monte Carlo temperature scan with the model's ground state (2 spins and 12 couplings per cell, supercells of some thousands of spins): 20 s on 16 vCPUs (Intel Xeon).", "Together these used 92 vCPU-minutes."]}}